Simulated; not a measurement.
{"formula": "YZnAsO", "space_group": "R-3m", "property": "relaxed structure and formation energy", "method": {"name": "r²SCAN", "program": "dft", "known_error": "On compounds other than oxides and halides in our tests, it missed measured formation enthalpies by 0.06 eV per atom and volumes by 1.6% on average. Its competing phases and elements may have used any of our builds. Put on one zero, their energies agreed within 0.13 meV per atom in nine of ten, but about one magnetic run in fifty ended in another state."}, "notes": ["A learned potential took the relaxation's first steps, and DFT finished it. No distortion of lower symmetry was looked for, except any that an order of spins or orbitals brings, so the crystal may be unstable against one.", "The hull is built from a list of measured and predicted phases of these elements, in the same method. Most of those were relaxed by a learned potential and then loosely by DFT, which in a few left the potential's cell as it was.", "In our tests the cohesive energies of 22 transition metals missed by 0.4 eV per atom on average, and a compound carries its elements' errors in proportion.", "The gap in r²SCAN is typically 20 to 30% too narrow, by our tests."], "values": {"formation_energy_eV_per_atom": -2.026, "energy_above_hull_meV_per_atom": 10, "cohesive_energy_eV_per_atom": 4.85, "band_gap_eV": 1.12, "gap_is_direct": false, "least_direct_gap_eV": 1.2, "density_g_per_cm3": 5.85, "volume_Å3_per_atom": 17.39, "magnetic_order": "none", "dimensions_of_bonding": 3, "is_polar": false, "nearest_neighbours_Å": {"Y–O": 2.22, "Zn–As": 2.43}, "neighbours": {"Y": "4 O (1 at 2.22 and 3 at 2.34 Å) and 3 As at 3.06 Å", "Zn": "4 As (3 at 2.43 and 1 at 2.62 Å) and 3 Zn at 2.89 Å [ZnAs₄ tetrahedron]", "As": "4 Zn (3 at 2.43 and 1 at 2.62 Å) and 3 Y at 3.06 Å", "O": "4 Y (1 at 2.22 and 3 at 2.34 Å)"}, "shortest_distances_of_other_pairs_Å": {"Y–Y": 3.58, "Y–Zn": 3.67}, "lowest_mixture_of_other_formulas": [{"formula": "YZn3As3", "space_group": "P6_3/mmc", "share_of_atoms": 0.583, "formation_energy_eV_per_atom": -0.68, "structure_is_by_analogy": true}, {"formula": "Y2O3", "space_group": "Ia-3", "share_of_atoms": 0.417, "formation_energy_eV_per_atom": -3.871, "structure_is_from": "the Materials Project"}], "energy_above_that_mixture_meV_per_atom": -17}, "measured": ["Measured on YZnAsO (P4/nmm): band gap 1.9 eV (optical)."], "structure": {"cell": {"a": 3.949, "c": 30.893}, "sites": [["Y", "6c", 0, 0, 0.1219], ["Zn", "6c", 0, 0, 0.3047], ["As", "6c", 0, 0, 0.3894], ["O", "6c", 0, 0, 0.1939]], "relaxed_in": "r²SCAN", "before_relaxation": {"source": "a calculated one from the Alexandria database", "space_group": "R-3m", "cell": {"a": 3.987, "c": 31.174}, "sites": [["Y", "6c", 0, 0, 0.122], ["Zn", "6c", 0, 0, 0.3048], ["As", "6c", 0, 0, 0.3899], ["O", "6c", 0, 0, 0.194]]}}, "notes_on_the_results": {"notes": ["Through its 3 As and 4 O, Y shares edges with 9 Y and 3 Zn, and corners with 6 Zn. Through its 4 As, Zn shares edges with 3 Y and 3 Zn, and corners with 6 Y and 6 Zn (Zn–As–Zn 109°).", "The formation energy is relative to hcp Y (ferromagnetic in r²SCAN, unlike the real metal; the moments lower that metal by about 40 meV per Y atom), hcp Zn, black As (not its usual form) and O₂ molecules.", "The crystal lies 10 meV per atom above another structure of this formula, one from the Materials Project in space group P4/nmm. That structure has a formation energy of −2.036 eV per atom and 17.2 Å³ per atom, and is listed with 8 atoms in its primitive cell. On its own mesh of k-points, that structure's gap is 1.6 eV in r²SCAN. The Materials Project or the COD lists a sample in that space group.", "No moments survive from a start with parallel spins.", "The band gap is indirect, from the zone-boundary point k = (0, 0, 1.5) to Γ. The least direct gap lies at Γ. Here k is in the reciprocal axes of the conventional cell."]}, "run_times": {"relaxation_and_ground_state": ["The learned potential PET-MAD, first guess at the structure, which DFT may not use (8 atoms): 17 s on 4 vCPUs (AMD EPYC).", "r²SCAN single point, 2 runs (8 atoms): 11 s (100 k-points, spin-polarised) and 11 s (338 k-points) on 4 vCPUs (AMD EPYC).", "r²SCAN relaxation (8 atoms, 100 k-points, 6 steps): 15 s on 4 vCPUs (AMD EPYC).", "r²SCAN single point with band energies, 4 runs (8 atoms, 100 k-points): from 7 s (bands at 21 k-points) to 13 s (bands at 59 k-points) on 4 vCPUs (AMD EPYC), summing to 35 s.", "Together these used 5.9 vCPU-minutes."]}}